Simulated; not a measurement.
{"formula": "Na5AlO4", "space_group": "Pmmn", "property": "band gap", "method": {"name": "HSE06, without phonons or spin–orbit coupling, but for the values that name the coupling", "program": "dft", "known_error": "In our tests on crystals other than halides to which it gave 4 to 6 eV, HSE06 missed 14 measured band gaps by 0.4 eV on average, nearly always too narrow, and 28 edges of absorption by as much, either way."}, "caution": "The crystal's structure or ground state is in some doubt; see the notes after the results.", "structure": {"origin_choice": 2, "cell": {"a": 7.01, "b": 7.218, "c": 5.36}, "sites": [["Na", "2a", 0.25, 0.25, 0.178], ["Na", "8g", 0.0127, 0.5582, 0.2595], ["Al", "2b", 0.25, 0.75, 0.7827], ["O", "4e", 0.25, 0.5409, 0.9663], ["O", "4f", 0.5349, 0.25, 0.3983]], "relaxed_in": "r²SCAN", "starting_structure": "a calculated one from the Open Quantum Materials Database"}, "values": {"band_gap_eV": 4.07, "gap_type": "direct", "valence_top_at": "Γ", "conduction_bottom_at": "Γ", "least_direct_gap_eV": 4.07, "band_gap_with_spin_orbit_eV": 4.07}, "ground_state": {"method": "r²SCAN", "program": "dft", "energy_above_hull_meV_per_atom": 7, "band_gap_eV": 3.06, "magnetic_order": "none"}, "notes_on_the_results": {"notes": ["Spin–orbit coupling doesn't change the gap in r²SCAN on this structure, and so is taken not to change HSE06's.", "The remaining notes are on the crystal's structure and ground state.", "The crystal lies 7 meV per atom above another structure of this formula, a measured one (COD 7117899) in space group Pbca."]}, "run_times": {"this_property": ["HSE06 single point with band energies (20 atoms, 36 k-points, bands at 6 k-points): 23 s on 16 vCPUs (Intel Xeon).", "r²SCAN+SOC single point with band energies (20 atoms, 48 k-points, with a search for the band edges over many further k-points): 14 s on 16 vCPUs (Intel Xeon).", "Together these used 9.9 vCPU-minutes.", "Of these, the runs added for a study of the band edges with spin–orbit coupling (methods run: r²SCAN+SOC) used 3.7 vCPU-minutes.", "A calculation may also rest on runs that weren't added for it."]}}